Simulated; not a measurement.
{"subject": "A step of wet etching: the Si–H bond of Si(BH₃⁻)(SiH₃)(OH)–H, attacked in water by HF₂⁻, with 3 further water molecules", "context": "The cluster is a free molecule that stands for one site of silicon with boron, with no lattice to hold it. The etchant is met in buffered and dilute HF. Clusters and etchants are crossed systematically, so this needn't be a workable etch, and one step's rate isn't a film's etch rate.", "cluster_smiles": "[BH3-][Si:1](O)([SiH3])[H:2]", "etchant_smiles": "[F-:3].F", "numbered_atoms": "1 is the centre, 2 leaves it, and 3 or an atom like it attacks. Protons on N, O, S and halogens are free to move, so the names are of the starting forms.", "total_charge": -2, "method": {"search": "A learned potential (OrbMol-v2), with a correction for the solvent that we fitted to DFT, searched at random for the complexes, intermediates and saddles, with protons passing directly or by way of the other molecules. It kept only paths on which the named etchant breaks the named bond, though a water may bind the centre too, and which leave the cluster's other bonds whole. So an attack by another of the molecules, on another bond or on a capping group may be faster. Most of that search ran on a quicker network that we taught to copy the potential, which then refined the lowest. All structures are closed shells, so no path by way of radicals, or of the solid's own electrons and holes, was searched.", "structures_and_vibrations": "B3LYP-D4 in PySCF, in a C-PCM continuum of water with SMD's radii (but at least 2 Å for metals), then converged the lowest candidates, followed each saddle downhill to both its ends by relaxations in short steps, and gave the vibrations, by differences of its forces. Its basis is def2-SVP on H to F, and def2-TZVP on heavier atoms without the main groups' f functions, with diffuse functions on N, chalcogens and halogens. Every structure, vibration and energy here is from DFT or beyond. ", "energies": "Final energies are single points by PySCF, in the def2-TZVPD basis with density fitting, in SMD's continuum of water at 25 °C, with SMD18's radii for Br and I and at least 2 Å for each metal. Elements past Kr have def2's scalar-relativistic core potentials, and there is no other relativity, no spin–orbit coupling and no counterpoise correction. The second continuum is C-PCM, with 1.2 times the van der Waals radii (1.32 Å for H, and at least 2.4 Å for metals) and no surface tensions. The values in a vacuum are on the same structures. There most ions with two or more negative charges don't bind their last electrons, which only the basis holds in. CCSD(T) is a composite estimate of its basis limit in a vacuum, with ωB97M-V's solvation energy added: Hartree–Fock in quadruple zeta, MP2's correlation extrapolated from triple and quadruple zeta (both by PySCF), and Psi4's DLPNO-CCSD(T) less its local MP2 in triple zeta, with its normal cut-offs, but for a tight one on pairs and looser ones on triples. The bases are jun-cc-pV(n+d)Z for H, B to F and Al to Cl, cc-pwCVnZ for the d block, and aug-cc-pwCVnZ less its highest diffuse shell for the heavier p block, with core potentials from Cu on. The d block's outer cores and the heavier p block's d shells are correlated, and other cores are frozen. On 14 small reactions of ours, the local approximation was 0.014 eV (0.6% of their mean size) from canonical CCSD(T) on average, and at most 0.04 eV (3%), and bound every complex a little too weakly.", "charges_and_bond_orders": "Charges, Wiberg's bond orders (both in intrinsic atomic orbitals) and frontier levels are ωB97M-V's in SMD. Atoms are numbered by their lines in that point's own structure, and angles are in degrees.", "free_energies": "A free energy adds to each method's energy the zero-point and thermal terms of a rigid rotor and harmonic oscillator, with Grimme's free-rotor entropy for soft modes, at 1 mol/L. Each state is the lowest arrangement that was found for it, with no symmetry number or entropy of conformers, so values are for one bond. Changes of conformer and of hydrogen bonds, the moves of protons away from an intermediate's centre or within the reactants' and products' complexes, and a metal's uptake of water are all taken to be fast.", "barriers_and_rates": "The barrier is the largest rise in free energy along the path, from the separate reactants, their complex, or any intermediate that is reached before that rise's top. B3LYP-D4, with estimated thermal terms, judges which minima off the path are so reached. But where such a minimum seemed deep enough to raise the barrier, and its way in lay within about 30 kJ/mol of that top, ωB97M-V at 25 °C settles it for all methods. Every method's barrier is along the path that is lowest by ωB97M-V, which needn't be its own lowest. Rates are Eyring's, with no tunnelling or recrossing. The continuum is that of pure water at 25 °C at every temperature, which is a rough stand-in for a hot or concentrated bath, and its own entropy is counted in the energy. Bringing molecules together costs a gas's entropy here, so a barrier from the separate reactants probably grows too fast with temperature, by roughly 15 kJ/mol in 100 K, and these rates give no reliable activation energy."}, "known_errors": "These calculations missed their check against measurements, in every method. On 31 measured rates of molecules in water, ωB97M-V's barriers are 13 kJ/mol (17%) off on average, which is over a hundredfold in rate. It orders 49 of 53 clearly different pairs of molecules' rates rightly, but its differences are about as far off as the measured ones are large. Against 19 etch rates of Si, Ge and their compounds, each taken as one site's barrier, it's 27 kJ/mol (30%) off, and orders only 16 of 21 clear pairs rightly, so it doesn't predict selectivities. Its 22 activation energies are 30 kJ/mol (51%) too low on average. No molecule tested an oxidation, fluoride's attack on Si, or any bond of Si or Ge but Si–O, and nothing tested HfO₂, ZrO₂, a low-k film or any III–V compound but AlN. For Si–Si and Si–H bonds, ωB97M-V's barriers are 4 kJ/mol (5%) off on average against five etch rates of silicon, in baths with no oxidant. In our own tests, three new searches in place of the one, with an earlier and less thorough way of following them up, moved 102 barriers by 4 kJ/mol (6%) on average, 13 of them by over 10, and by at most 26. Converging and vibrating the structures again in a triple-zeta basis on every atom moved 21 smaller cases' barriers by 1.2 kJ/mol (1.4%) on average, and by at most 4. The forces leave out the grid's response. Adding it, on a finer grid, moved 34 structures' free energies by 0.3 kJ/mol on average (0.4% of a typical barrier), and by at most 3.", "separate_reactants": {"about": "The zero of every level is the cluster alone at 1 mol/L, and the etchant together with its waters at 1 mol/L, each in the continuum. The etchant's waters are arranged as in a further search, for forms with fewer hydrogen bonds, whose softer vibrations lower the free energy. ", "cluster": {"centre": "Si2", "centre's_charge": 0.83, "centre's_neighbours": [{"atoms": "Si2–H8", "group": "H, which leaves", "length_ang": 1.51, "bond_order": 0.88, "charge": -0.21}, {"atoms": "Si2–B1", "group": "BH₃", "length_ang": 1.994, "bond_order": 1.03, "charge": -0.74, "angle_from_the_leaving_atom": 116}, {"atoms": "Si2–O3", "group": "OH", "length_ang": 1.709, "bond_order": 0.7, "charge": -0.93, "hydrogen_bonds_accepted": 0, "angle_from_the_leaving_atom": 105}, {"atoms": "Si2–Si4", "group": "SiH₃", "length_ang": 2.369, "bond_order": 0.94, "charge": 0.29, "angle_from_the_leaving_atom": 102}], "highest_filled_eV": -8.387, "lowest_empty_eV": 0.977}, "etchant_with_its_waters": {"molecules": "HF₂⁻ + 3 H₂O", "highest_filled_eV": -11.33, "imaginary_modes_counted_as_real_per_cm": ["52i"]}}, "mechanism": "direct: no adduct of the new group was found to lie on the path", "lowest_path_found": [{"point": "the reactants' complex", "molecules": "BSi₂H₈O⁻ + HF₂⁻ + 3 H₂O", "free_energy_at_25_C_kJ_per_mol": {"ωB97M-V": 35.1, "PBE0-D3(BJ)": 31.4, "r²SCAN-D4": 25.5, "LC-ωPBE-D3(BJ)": 40.1, "CCSD(T)": 40.5, "ωB97M-V in C-PCM": 30.4}, "energy_without_thermal_terms_by_ωB97M-V_kJ_per_mol": -39.8, "centre": "Si2", "centre's_charge": 0.81, "centre's_neighbours": [{"atoms": "Si2–H5", "group": "H, which leaves", "length_ang": 1.51, "bond_order": 0.89, "charge": -0.2}, {"atoms": "Si2–B1", "group": "BH₃", "length_ang": 2.001, "bond_order": 1.01, "charge": -0.77, "angle_from_the_leaving_atom": 114}, {"atoms": "Si2–O3", "group": "OH", "length_ang": 1.709, "bond_order": 0.7, "charge": -0.91, "hydrogen_bonds_accepted": 1, "angle_from_the_leaving_atom": 105}, {"atoms": "Si2–Si4", "group": "SiH₃", "length_ang": 2.36, "bond_order": 0.96, "charge": 0.32, "angle_from_the_leaving_atom": 103}]}, {"point": "saddle 1", "what": "Between the two ends of its descents, Si2–F6 forms, Si2–H5 breaks and H18 moves from F7 to H5.", "unstable_mode_per_cm": "373i", "that_mode_mostly_changes": ["F7–H18", "H5–H18", "Si2–H5"], "free_energy_at_25_C_kJ_per_mol": {"ωB97M-V": 105.7, "PBE0-D3(BJ)": 106.6, "r²SCAN-D4": 93.5, "LC-ωPBE-D3(BJ)": 112.4, "CCSD(T)": 120.7, "ωB97M-V in C-PCM": 109.3}, "energy_without_thermal_terms_by_ωB97M-V_kJ_per_mol": 47.2, "centre": "Si2", "centre's_charge": 1.08, "centre's_neighbours": [{"atoms": "Si2–H5", "group": "H₂, which leaves", "length_ang": 1.881, "bond_order": 0.3, "charge": -0.3}, {"atoms": "Si2–B1", "group": "BH₃", "length_ang": 2.004, "bond_order": 0.99, "charge": -0.78, "angle_from_the_leaving_atom": 92}, {"atoms": "Si2–O3", "group": "OH", "length_ang": 1.707, "bond_order": 0.69, "charge": -0.92, "hydrogen_bonds_accepted": 0, "angle_from_the_leaving_atom": 84}, {"atoms": "Si2–Si4", "group": "SiH₃", "length_ang": 2.36, "bond_order": 0.91, "charge": 0.27, "angle_from_the_leaving_atom": 76}, {"atoms": "Si2–F6", "group": "F", "length_ang": 1.821, "bond_order": 0.4, "charge": -0.6, "hydrogen_bonds_accepted": 2, "angle_from_the_leaving_atom": 166}], "other_changing_bonds": [{"atoms": "H5–H18", "length_ang": 1.006, "bond_order": 0.42}, {"atoms": "F7–H18", "length_ang": 1.154, "bond_order": 0.39}]}, {"point": "the products' complex", "molecules": "BSi₂H₇OF⁻ + F⁻ + H₂ + 3 H₂O", "free_energy_at_25_C_kJ_per_mol": {"ωB97M-V": -55.3, "PBE0-D3(BJ)": -45.8, "r²SCAN-D4": -61.4, "LC-ωPBE-D3(BJ)": -46.0, "CCSD(T)": -51.3, "ωB97M-V in C-PCM": -60.0}, "energy_without_thermal_terms_by_ωB97M-V_kJ_per_mol": -104.2, "centre": "Si2", "centre's_charge": 1.25, "centre's_neighbours": [{"atoms": "Si2–H5", "group": "H₂, which leaves", "length_ang": 3.874, "bond_order": 0, "charge": -0.0}, {"atoms": "Si2–B1", "group": "BH₃", "length_ang": 1.984, "bond_order": 0.99, "charge": -0.81}, {"atoms": "Si2–O3", "group": "OH", "length_ang": 1.668, "bond_order": 0.77, "charge": -0.91, "hydrogen_bonds_accepted": 1}, {"atoms": "Si2–Si4", "group": "SiH₃", "length_ang": 2.375, "bond_order": 0.91, "charge": 0.26}, {"atoms": "Si2–F7", "group": "F", "length_ang": 1.676, "bond_order": 0.56, "charge": -0.62, "hydrogen_bonds_accepted": 0}]}], "barrier": {"at_25_C_kJ_per_mol": {"ωB97M-V": 105.7, "PBE0-D3(BJ)": 106.6, "r²SCAN-D4": 93.5, "LC-ωPBE-D3(BJ)": 112.4, "CCSD(T)": 120.7, "ωB97M-V in C-PCM": 109.3}, "range_over_the_methods_kJ_per_mol": 27.2, "that_range_as_percent_of_ωB97M-V's_barrier": 26, "by_ωB97M-V_it_runs": "from the separate reactants to saddle 1", "its_parts_by_ωB97M-V_kJ_per_mol": {"energy_in_a_vacuum": 310.0, "the_continuum": -262.8, "zero_point_energy": 1.5, "thermal_enthalpy": -2.0, "minus_T_times_entropy": 59.0}, "the_same_rise_by_the_structures'_B3LYP-D4_kJ_per_mol": 118.5}, "rates": [{"celsius": 25, "barrier_by_ωB97M-V_kJ_per_mol": 105.7, "log10_of_the_rate_per_second_with_1_mol_per_L_of_etchant": {"ωB97M-V": -5.7, "PBE0-D3(BJ)": -5.9, "r²SCAN-D4": -3.6, "LC-ωPBE-D3(BJ)": -6.9, "CCSD(T)": -8.4, "ωB97M-V in C-PCM": -6.4}, "log10_of_the_dilute_rate_constant_from_the_separate_reactants_by_ωB97M-V_L_per_mol_s": -5.7}, {"celsius": 80, "barrier_by_ωB97M-V_kJ_per_mol": 116.2, "log10_of_the_rate_per_second_with_1_mol_per_L_of_etchant": {"ωB97M-V": -4.3, "PBE0-D3(BJ)": -4.5, "r²SCAN-D4": -2.5, "LC-ωPBE-D3(BJ)": -5.3, "CCSD(T)": -6.5, "ωB97M-V in C-PCM": -4.9}}], "net_reaction": {"about": "That bond's reaction with the neutral reagent, between separate molecules in the continuum with no explicit water, each at 1 mol/L but for water, which is pure. Against eight measured equilibria, ωB97M-V's net reactions are 28 kJ/mol (109%) too favourable for the four in which HF replaces a borate's OH, and 6 (47%) off on average for the rest. Against the NBS tables (Wagman et al., J. Phys. Chem. Ref. Data 11, Suppl. 2, 1982), ωB97M-V in SMD hydrates a lone HF 14 kJ/mol (43%) too weakly, and a water 4 kJ/mol (16%) too strongly, which by itself makes the side with HF too high.", "smiles": "F + [BH3-][SiH](O)[SiH3] >> [BH3-][Si](O)(F)[SiH3] + [H][H]", "free_energy_at_25_C_kJ_per_mol": {"ωB97M-V": -121.1, "PBE0-D3(BJ)": -110.6, "r²SCAN-D4": -125.8, "LC-ωPBE-D3(BJ)": -115.9, "CCSD(T)": -117.8, "ωB97M-V in C-PCM": -126.5}, "energy_without_thermal_terms_by_ωB97M-V_kJ_per_mol": -119.7}, "other_saddles_or_held_points": {"about": "These are the structures' own B3LYP-D4 energies, with no thermal terms, above the reactants' complex. None is on the paths above.", "list": [{"between": ["the reactants' complex", "a side reaction's product"], "is_a_saddle": true, "energy_kJ_per_mol": 59.4, "changing_bonds_ang": ["Si–O 1.86", "Si–F 2.31", "O–H 1.22", "F–H 1.13"]}, {"between": ["an adduct", "a side reaction's product"], "is_a_saddle": true, "energy_kJ_per_mol": 62.9, "changing_bonds_ang": ["Si–O 2.18"]}, {"between": ["the products' complex", "an adduct"], "is_a_saddle": true, "energy_kJ_per_mol": 93.5, "changing_bonds_ang": ["Si–H 1.78", "H–H 1.11", "F–H 1.06"]}, {"between": ["the products' complex", "an intermediate with the bond broken and a new group on the centre"], "is_a_saddle": true, "energy_kJ_per_mol": 107.1, "changing_bonds_ang": ["H–H 3.57", "F–H 1.01", "O–H 1.42"]}, {"between": ["an intermediate with the bond broken and a new group on the centre", "an adduct"], "is_a_saddle": true, "energy_kJ_per_mol": 112.1, "changing_bonds_ang": ["Si–H 2.42", "O–H 1.36", "F–H 1.03"]}, {"between": ["an intermediate with the bond broken and a new group on the centre", "an adduct"], "is_a_saddle": true, "energy_kJ_per_mol": 113.1, "changing_bonds_ang": ["Si–H 2.44"]}]}, "starts_in_the_search": 8216, "doubts": ["With a charge of -2, the continuum's errors are likely to be much larger than usual."], "series": ["Si(SiH₃)(OH)R–H, in which what changes is the group R on the centre", "Si(BH₃⁻)(SiH₃)(OH)–H with each etchant"], "structures_ang": {"the separate cluster": ["B -1.675 -0.906 -0.537", "Si 0.063 -0.563 0.377", "O 1.298 -1.595 -0.196", "Si 0.897 1.643 0.146", "H -2.026 -2.075 -0.329", "H -1.552 -0.700 -1.750", "H -2.504 -0.122 -0.055", "H 0.059 -0.744 1.876", "H 2.170 -1.495 0.216", "H 0.012 2.647 0.812", "H 2.261 1.845 0.724", "H 0.996 2.065 -1.284"], "the reactants' complex": ["B -1.085 -1.739 1.206", "Si 0.674 -1.837 0.256", "O 0.936 -0.664 -0.959", "Si 2.569 -1.559 1.636", "H 0.937 -3.163 -0.415", "F -1.181 -0.320 -2.595", "F -2.296 1.530 -1.833", "O -1.664 1.576 0.806", "O -0.170 3.267 -2.120", "O 1.025 1.914 0.059", "H -1.209 -2.764 1.887", "H -1.106 -0.757 1.960", "H -1.997 -1.669 0.374", "H 0.176 -0.546 -1.575", "H 3.873 -1.545 0.907", "H 2.517 -0.288 2.417", "H 2.662 -2.662 2.640", "H -1.728 0.556 -2.240", "H -1.960 1.535 -0.132", "H -1.586 0.643 1.089", "H 0.366 2.871 -1.398", "H -0.989 2.728 -2.098", "H 1.111 1.011 -0.328", "H 0.126 1.884 0.458"], "saddle 1": ["B 1.909 0.695 0.995", "Si 0.811 0.051 -0.553", "O 1.273 0.353 -2.168", "Si -0.733 -1.728 -0.404", "H 1.864 -1.497 -0.737", "F -0.469 1.342 -0.653", "F 3.924 -1.692 -1.358", "O -2.568 1.121 -2.407", "O -0.511 -0.169 3.099", "O -2.089 1.548 1.526", "H 1.424 1.721 1.483", "H 1.939 -0.209 1.845", "H 3.066 0.905 0.612", "H 0.766 1.075 -2.569", "H -0.316 -2.701 0.649", "H -0.794 -2.507 -1.680", "H -2.154 -1.369 -0.092", "H 2.825 -1.561 -1.028", "H -3.144 0.459 -1.997", "H -1.820 1.211 -1.781", "H -1.102 0.424 2.584", "H 0.349 -0.090 2.643", "H -2.914 1.105 1.277", "H -1.536 1.514 0.715"], "the products' complex": ["B -1.990 -1.408 -0.972", "Si -0.270 -0.702 -1.665", "O 0.302 0.745 -1.066", "Si 1.639 -2.111 -1.563", "H 0.223 -0.708 2.178", "F -1.016 2.303 0.449", "F -0.369 -0.411 -3.312", "O 2.627 1.337 0.316", "O 0.949 2.798 2.062", "O -2.565 0.584 1.674", "H -2.881 -0.569 -1.136", "H -1.852 -1.675 0.227", "H -2.251 -2.443 -1.594", "H -0.288 1.337 -0.502", "H 1.958 -2.494 -0.156", "H 1.438 -3.388 -2.310", "H 2.873 -1.482 -2.122", "H 0.773 2.302 2.875", "H 2.167 1.860 1.008", "H 1.881 1.055 -0.261", "H 0.972 -0.619 2.082", "H 0.160 2.616 1.473", "H -2.491 -0.188 1.083", "H -1.991 1.263 1.230"]}, "run_times": ["search by a learned potential (OrbMol-v2) plus a model of solvation (24 atoms): 550 s on 32 vCPUs (AMD EPYC).", "convergence of saddles, with the descents to their ends, by B3LYP-D4 in C-PCM water, in PySCF, 6 runs (24 atoms): 299 to 1,163 s each on 8 vCPUs (AMD EPYC, Intel Xeon).", "relaxation of the lowest candidates by B3LYP-D4 in C-PCM water, in PySCF, 2 runs (24 atoms): 267 to 361 s each on 8 vCPUs (AMD EPYC, Intel Xeon).", "vibrations by B3LYP-D4 in C-PCM water, in PySCF, 3 runs (24 atoms): 385 to 581 s each on 16 vCPUs (AMD EPYC, Intel Xeon).", "search by a learned potential (OrbMol-v2) plus a model of solvation, 3 runs (12 atoms): 16 to 333 s each on 16 vCPUs (AMD EPYC, Intel Xeon).", "relaxation of the lowest candidates by B3LYP-D4 in C-PCM water, in PySCF, 5 runs (2 to 12 atoms): 12 to 105 s each on 4 vCPUs (AMD EPYC, Intel Xeon).", "vibrations by B3LYP-D4 in C-PCM water, in PySCF, 5 runs (2 to 12 atoms): 4 to 198 s each on 4 vCPUs (AMD EPYC).", "search by a learned potential (OrbMol-v2) plus a model of solvation, 2 runs (2 atoms): 11 to 13 s each on 4 vCPUs (AMD EPYC).", "def2-TZVPD single points in PySCF, in four functionals in SMD water, and in ωB97M-V also in C-PCM and a vacuum, 8 runs (2 to 24 atoms): 5 to 594 s each on 4 vCPUs (AMD EPYC, Intel Xeon)."]}